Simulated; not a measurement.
{"formula": "Sn3B4O9", "space_group": "P2_1/c", "property": "relaxed structure and formation energy", "method": {"name": "r²SCAN", "program": "dft", "known_error": "On oxides and halides in our tests, it missed measured formation enthalpies by 0.07 eV per atom and volumes by 1% on average. Its competing phases and elements may have used any of our builds. Put on one zero, their energies agreed within 0.13 meV per atom in nine of ten, but about one magnetic run in fifty ended in another state."}, "notes": ["A learned potential took the relaxation's first steps, and DFT finished it. No distortion of lower symmetry was looked for, except any that an order of spins or orbitals brings, so the crystal may be unstable against one.", "The values with spin–orbit coupling rest on a further run, with no atom moved. All the others leave it out.", "The hull is built from a list of measured and predicted phases of these elements, in the same method. Most of those were relaxed by a learned potential and then loosely by DFT, which in a few left the potential's cell as it was.", "A label such as Sn1 counts that element's sites, in the structure's order.", "Our list of phases has no other structure of this formula, so none was compared.", "The gap in r²SCAN is typically 20 to 30% too narrow, by our tests."], "values": {"formation_energy_eV_per_atom": -2.142, "energy_above_hull_meV_per_atom": 0, "cohesive_energy_eV_per_atom": 5.9, "band_gap_eV": 3.12, "gap_is_direct": true, "least_direct_gap_eV": 3.12, "density_g_per_cm3": 4.26, "volume_Å3_per_atom": 13.24, "magnetic_order": "none", "formation_energy_with_spin_orbit_eV_per_atom": -2.137, "band_gap_with_spin_orbit_eV": 3.11, "least_direct_gap_with_spin_orbit_eV": 3.11, "dimensions_of_bonding": 3, "is_polar": false, "nearest_neighbours_Å": {"B–O": 1.35, "Sn–O": 2.11}, "neighbours": {"Sn1 and Sn2": "5 O (3 at 2.11 to 2.23 and 2 at 2.68 to 2.87 Å) [distorted SnO₃ trigonal pyramid; more O from 3.13 Å]", "Sn3": "5 O (3 at 2.18 to 2.21 and 2 at 2.52 to 2.81 Å) [1 more O at 2.98 Å]", "B1, B3 and B4": "4 O at 1.44 to 1.51 Å", "B2": "3 O (1 at 1.35, 1 at 1.37 and 1 at 1.38 Å)", "O1 and O6": "1 B at 1.47 to 1.49 Å and 3 Sn (2 at 2.14 to 2.18 and 1 at 2.52 to 2.75 Å)", "O2, O5 and O7": "2 B at 1.35 to 1.46 Å (121 to 144° apart) and 1 Sn at 2.68 to 2.85 Å", "O3 and O9": "2 B at 1.48 to 1.51 Å (123 to 131° apart) and 1 Sn at 2.19 to 2.21 Å", "O4": "2 B at 1.48 and 1.50 Å (117° apart) and 2 Sn at 2.23 and 2.87 Å", "O8": "1 B at 1.44 Å and 2 Sn at 2.11 and 2.19 Å"}, "shortest_distances_of_other_pairs_Å": {"Sn–B": 2.93, "Sn–Sn": 3.59}, "lowest_mixture_of_other_formulas": [{"formula": "SnB4O7", "space_group": "Pmn2_1", "share_of_atoms": 0.75, "formation_energy_eV_per_atom": -2.366, "structure_is_from": "the Materials Project"}, {"formula": "SnO2", "space_group": "P4_2/mnm", "share_of_atoms": 0.188, "formation_energy_eV_per_atom": -1.869, "structure_is_from": "the Materials Project"}, {"formula": "Sn", "share_of_atoms": 0.062}], "energy_above_that_mixture_meV_per_atom": -17}, "structure": {"cell": {"a": 7.689, "b": 12.157, "c": 10.762, "beta": 122.63}, "sites": [["Sn", "4e", 0.0258, 0.1465, 0.3688], ["Sn", "4e", 0.2985, 0.1126, 0.8426], ["Sn", "4e", 0.3503, 0.6676, 0.9501], ["B", "4e", 0.0415, 0.2107, 0.1126], ["B", "4e", 0.2427, 0.0415, 0.1538], ["B", "4e", 0.2967, 0.6733, 0.6441], ["B", "4e", 0.3793, 0.2196, 0.1251], ["O", "4e", 0.0475, 0.7423, 0.8078], ["O", "4e", 0.0828, 0.0951, 0.151], ["O", "4e", 0.0926, 0.7294, 0.548], ["O", "4e", 0.2402, 0.2305, 0.6647], ["O", "4e", 0.2677, 0.5667, 0.6882], ["O", "4e", 0.3027, 0.2481, 0.4699], ["O", "4e", 0.378, 0.0995, 0.1328], ["O", "4e", 0.4014, 0.6761, 0.5663], ["O", "4e", 0.4068, 0.7388, 0.7863]], "relaxed_in": "r²SCAN", "before_relaxation": {"source": "a calculated one from the Open Quantum Materials Database", "space_group": "P2_1/c", "cell": {"a": 7.691, "b": 11.8, "c": 10.721, "beta": 122.58}, "sites": [["Sn", "4e", 0.0224, 0.137, 0.3608], ["Sn", "4e", 0.2997, 0.1045, 0.8466], ["Sn", "4e", 0.3543, 0.6595, 0.9533], ["B", "4e", 0.0383, 0.2197, 0.1114], ["B", "4e", 0.2327, 0.0414, 0.1512], ["B", "4e", 0.2967, 0.6769, 0.6454], ["B", "4e", 0.3742, 0.2231, 0.1203], ["O", "4e", 0.0461, 0.7323, 0.8056], ["O", "4e", 0.0755, 0.0989, 0.1502], ["O", "4e", 0.0975, 0.739, 0.549], ["O", "4e", 0.2382, 0.2226, 0.6612], ["O", "4e", 0.2555, 0.5692, 0.6901], ["O", "4e", 0.3032, 0.242, 0.4664], ["O", "4e", 0.3648, 0.0978, 0.1237], ["O", "4e", 0.3988, 0.6736, 0.5653], ["O", "4e", 0.4086, 0.742, 0.7883]]}}, "notes_on_the_results": {"notes": ["Through its 5 O, Sn1 shares edges with 1 Sn and 3 B, and corners with 3 Sn (Sn–O–Sn 117 to 124°) and 2 B. Through its 5 O, Sn2 shares edges with 2 Sn and 2 B, and corners with 2 Sn (Sn–O–Sn 117 to 120°) and 3 B. Through its 5 O, Sn3 shares edges with 1 Sn and 2 B, and corners with 3 Sn (Sn–O–Sn 120 to 124°) and 3 B. Through their 4 O, B1 and B4 each share edges with 3 Sn, and corners with 1 Sn and 3 B (B–O–B 117 to 131°). Through its 3 O, B2 shares corners with 3 Sn and 3 B (B–O–B 121 to 144°). Through its 4 O, B3 shares an edge with 1 Sn, and corners with 3 Sn and 3 B (B–O–B 123 to 144°).", "The formation energy is relative to grey Sn, α-rhombohedral B and O₂ molecules.", "The relaxed crystal is itself among the listed phases, one from OQMD.", "No moments survive from a start with parallel spins.", "The band gap is direct, at Γ."]}, "run_times": {"relaxation_and_ground_state": ["The learned potential PET-MAD, first guess at the structure, which DFT may not use (64 atoms): 17 s on 4 vCPUs (Intel Xeon).", "r²SCAN single point, 2 runs (64 atoms): 20 s (12 k-points, spin-polarised) and 22 s (48 k-points) on 16 vCPUs (AMD EPYC).", "r²SCAN single point (64 atoms, 8 k-points): 26 s on 4 vCPUs (AMD EPYC).", "r²SCAN relaxation (64 atoms, 12 k-points, 7 steps): 24 s on 16 vCPUs (AMD EPYC).", "r²SCAN single point with band energies, 3 runs (64 atoms, 12 k-points): from 10 s (bands at 5 k-points) to 41 s (bands at 48 k-points) on 16 vCPUs (AMD EPYC), summing to 66 s.", "r²SCAN+SOC single point with band energies (64 atoms, 8 k-points, bands at 14 k-points): 61 s on 16 vCPUs (AMD EPYC).", "Together these used 54 vCPU-minutes."]}}